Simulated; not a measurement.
{"formula": "GdTaSi", "space_group": "P4/nmm", "property": "plasma frequency and Fermi velocity", "method": {"name": "r²SCAN", "program": "The DFT code and BoltzTraP2 26.3.1", "known_error": "In our tests on 28 metals, its plasma frequencies missed the measured ones by 13% in the median and were mostly too high, most of all in the magnets Fe and FeSn, at 1.7 and 2.6 times the measured."}, "notes": ["BoltzTraP2 interpolated the bands from 165 irreducible k-points. The sums over the Fermi surface are at 300 K, without spin–orbit coupling. The plasma frequency is Drude's, unscreened. All electrons are taken to have one mean free path λ, which isn't calculated. Correlations that make electrons heavier are left out.", "These are the figures of the magnetic order that is given, and can change much with that order.", "The remaining notes are on the crystal's structure and ground state.", "r²SCAN can choose the wrong magnetic order in a metal."], "values": {"plasma_frequency_eV": 3.77, "rms_fermi_velocity_1e5_m_per_s": 6.81, "resistivity_times_mean_free_path_1e-16_ohm_m2": 24.0, "lowest_plasma_frequency_eV": 1.94, "highest_plasma_frequency_eV": 4.41, "resistivity_times_mean_free_path_along_best_axis_1e-16_ohm_m2": 17.7, "resistivity_times_mean_free_path_along_worst_axis_1e-16_ohm_m2": 84.5, "spin_polarisation_of_current_percent": 24}, "structure": {"origin_choice": 2, "cell": {"a": 3.985, "c": 7.942}, "sites": [["Gd", "2c", 0.25, 0.25, 0.3549], ["Ta", "2a", 0.75, 0.25, 0], ["Si", "2c", 0.25, 0.25, 0.7696]], "relaxed_in": "r²SCAN", "starting_structure": "a calculated one from the Alexandria database"}, "ground_state": {"method": "r²SCAN", "program": "dft", "energy_above_hull_meV_per_atom": 0, "magnetic_order": "ferromagnetic"}, "notes_on_the_results": {"notes": ["The plasma frequency is 4.41 eV in the ab plane and 1.94 along c, with a root mean square of 3.77.", "The resistivity times λ is 17.7 × 10⁻¹⁶ Ω m² in the ab plane and 84.5 along c, with a harmonic mean of 24.0.", "The mean plasma frequency is 2.96 eV for the majority spin and 2.33 eV for the minority spin, which add in squares. In these sums the two spins have 0.17 and 0.08 states per eV and atom, with root-mean-square velocities of 6.49 and 7.44 × 10⁵ m/s. With one relaxation time, the current's spin polarisation is 24%, in favour of the majority spin."]}, "run_times": {"this_property": ["r²SCAN single point with band energies, 3 runs (6 atoms, 784 k-points, spin-polarised): from 11 s (bands at 65 k-points) to 23 s (bands at 320 k-points) on 16 vCPUs (Intel Xeon), summing to 48 s.", "BoltzTraP2, band interpolation and Boltzmann transport, 2 runs (6 atoms): 7 s (9 bands, 165 irreducible k-points) and 9 s (10 bands, 65 irreducible k-points) on 4 vCPUs (AMD EPYC).", "Together these used 14 vCPU-minutes."]}}